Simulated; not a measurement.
{"material": "amorphous SiO₂/largely crystalline HfO₂ with an oxide layer of 75% Zr and 25% Sc", "family": "dipole layers between amorphous silica and largely crystalline hafnia", "design": {"dopant": "Zr", "codopant": "Sc", "share": 25}, "added_cations_1e14_per_cm2": {"Sc": 1.81, "Zr": 5.44}, "method": "Learned potentials made this structure. NEP89 quenched the two films, and PET-MAD relaxed them, and then, with every mass set to 25 u, melted the middle of the stack at 5000 K, held it at 3200 K for 4.5 ps, cooled it to 1400 K in 9 ps and then to 100 K, and relaxed it. r²SCAN at 500 eV (PAW, Γ point, dipole correction) then relaxed it for up to 12 steps, towards 0.12 eV/Å. Atoms tagged 0 stayed where the potentials put them, and those tagged 2 moved as one body. The undoped stacks' and crystalline oxides' values were calculated beforehand in the DFT code, with the same PAW files. A threshold shift is the vacuum step of a blank, which is the same stack with a layer of HfO₂, less this stack's.", "check_against_measurements": "This method missed its check: for six elements, differences between mean shifts were 0.32 V off, where 0.25 was allowed and predicting no change gives 0.44. That supports a large change's direction, and not its size. The other quantities are unchecked. Measured with Sc alone, in other stacks: −0.05 V for a whole film of its oxide, with fixed charge taken out (Adachi et al., ECS Transactions 11(4), 157, 2007). No measured shift was compared for Zr.", "limits": "There is no silicon channel, gate metal or fixed charge, and the layer was put at the interface by hand. The potentials have no explicit long-range electrostatics. PET-MAD's energies favour large dipoles more than r²SCAN's do, so it probably exaggerates differences between layers. The slab's free faces can set its gap. The melt's height is fixed by an assumed volume for each oxide, which the added thickness mostly repeats.", "note": "This is one small glass. Its step scatters from glass to glass by 0.6 to 1.2 V, depending on the layer, so only the mean of many is a prediction. A state's shares are as the DFT code divides it among the atoms, and another division would give other shares.", "zero_of_the_shifts": "The blank only adds HfO₂ to HfO₂, which should shift nothing, yet its vacuum step lies 0.26 ± 0.05 V from that of the stack with no layer, for an unknown cause. So the zero of these shifts is unsure by about that much, and those from the blank were mostly more negative than the measured ones. This layer's mean shift is negative from the blank and positive from the stack with no layer, so the calculation doesn't show which way it moves a threshold.", "threshold_shift_of_all_cells_V": {"mean": -0.095, "standard_error": 0.066, "cells": 127, "mean_from_the_stack_with_no_layer": 0.167}, "r2SCAN": {"vacuum_step_hafnia_less_silica_eV": 0.252, "slab_gap_eV": 3.135, "highest_filled_state_shares": {"Si": 0.0, "O": 0.95, "Hf": 0.05, "Sc": 0.0, "Zr": 0.0}, "lowest_empty_state_shares": {"Si": 0.34, "O": 0.49, "Hf": 0.0, "Sc": 0.0, "Zr": 0.17}, "threshold_shift_V": -2.031, "largest_force_left_eV_per_angstrom": 0.058, "dopants": {"Sc": {"effective_coordination_number": 5.26, "oxygen_bond_angstrom": 2.111, "share_of_its_oxygens_on_Si": 0.3, "share_of_its_oxygens_on_Hf": 0.6}, "Zr": {"effective_coordination_number": 4.78, "oxygen_bond_angstrom": 2.056, "share_of_its_oxygens_on_Si": 0.52, "share_of_its_oxygens_on_Hf": 0.4}}, "Si_O_Si_bridges": 39, "oxygens_on_one_Si": 17, "O_O_bonds": 0}, "structure_from_the_learned_potentials": {"cell_angstrom": [10.5, 10.5, 29.0], "elements": "Si O O Si O O O O O O O O O O Si O O O O Si O Si O Si O O O Si O O Si O Si Si O O O O O Si O O Si Si Si Si Si O O O O O O Si Si O O O Si Si Si Si O O O O O O Si Si O O O O O Hf O O Hf Hf O O O Hf Hf O Hf O Hf O O Hf O O O O O O O O O O Hf Hf O Hf O Hf Hf Hf O O Hf O O O O O O O O Hf O O O O O O Hf O O Hf O Hf Hf O Hf O Hf Hf Hf O O O O O O O O O Sc O Zr O Zr O Zr O Zr O O O Sc O O Zr Zr", "tags": "01100000110010110111111101010010011001101110101111100110110000110000011012222112121222122211122222122121112111112111221112112121122211112221212211111111111111111111111", "positions_angstrom": [[5.218, 5.362, 7.912], [7.47, 6.86, 10.624], [6.38, 2.14, 10.452], [4.324, 3.213, 6.023], [1.137, 1.319, 5.838], [6.629, 0.207, 6.041], [0.399, 10.289, 7.993], [4.559, 6.758, 7.353], [1.644, 5.539, 8.605], [2.357, 0.11, 12.658], [2.836, 3.386, 5.381], [2.194, 7.564, 6.568], [4.231, 10.027, 10.803], [7.838, 1.337, 8.158], [1.499, 3.909, 8.956], [10.048, 6.138, 9.926], [4.456, 1.588, 6.151], [8.883, 8.955, 9.499], [8.809, 1.125, 10.566], [9.697, 1.198, 16.614], [5.505, 5.453, 9.489], [4.69, 9.571, 9.324], [5.305, 4.852, 18.226], [8.517, 0.235, 11.925], [0.028, 6.51, 5.42], [9.906, 10.344, 12.572], [10.154, 7.907, 7.574], [3.944, 0.042, 12.344], [5.563, 3.87, 5.146], [4.366, 4.037, 7.445], [1.105, 6.623, 9.767], [4.326, 9.26, 6.2], [7.028, 4.199, 5.848], [9.46, 4.907, 9.039], [4.514, 1.581, 12.395], [3.38, 8.829, 8.565], [7.637, 2.713, 6.057], [6.098, 8.726, 9.508], [4.639, 9.696, 13.592], [1.472, 2.885, 6.117], [6.539, 4.472, 11.703], [9.81, 0.374, 15.2], [7.51, 8.448, 10.279], [0.607, 7.782, 6.25], [4.59, 5.428, 13.5], [0.201, 0.11, 6.371], [0.357, 4.176, 13.904], [7.621, 1.213, 12.953], [2.105, 6.342, 10.994], [1.023, 8.25, 9.702], [3.932, 8.771, 16.032], [1.792, 2.91, 7.709], [9.182, 0.542, 6.06], [6.847, 5.357, 10.415], [7.642, 1.727, 9.67], [9.522, 5.233, 7.47], [6.785, 9.277, 15.623], [2.296, 3.749, 10.373], [10.381, 8.952, 8.806], [7.81, 1.194, 6.556], [5.103, 0.162, 6.593], [3.623, 8.076, 7.139], [10.415, 3.621, 9.286], [1.645, 4.316, 14.881], [5.194, 0.178, 8.2], [0.514, 9.245, 5.536], [6.644, 5.122, 7.143], [0.252, 3.848, 5.644], [9.777, 5.136, 5.882], [2.191, 4.84, 11.611], [3.513, 4.737, 12.512], [8.309, 4.967, 5.161], [0.326, 1.72, 20.134], [5.474, 8.446, 22.029], [5.475, 5.727, 21.844], [1.977, 6.981, 23.426], [1.976, 5.728, 21.844], [2.079, 2.12, 18.252], [8.856, 6.09, 19.805], [5.472, 1.726, 23.418], [3.704, 1.735, 20.104], [3.722, 0.433, 23.782], [3.731, 9.688, 20.076], [7.223, 9.564, 22.315], [0.224, 4.319, 22.332], [1.971, 3.201, 22.036], [3.588, 8.534, 18.236], [7.22, 2.873, 23.852], [8.971, 1.726, 23.42], [8.973, 3.204, 22.039], [5.817, 2.328, 18.846], [2.071, 3.092, 16.319], [7.155, 10.367, 20.149], [7.223, 8.128, 23.848], [1.967, 0.477, 21.831], [8.978, 5.732, 21.85], [8.97, 0.479, 21.831], [1.976, 8.448, 22.028], [1.855, 4.494, 18.033], [0.221, 2.872, 23.853], [5.472, 0.475, 21.83], [8.717, 2.277, 18.995], [3.723, 4.316, 22.325], [1.972, 0.606, 19.69], [0.102, 7.09, 19.6], [5.748, 6.371, 19.694], [3.725, 8.129, 23.847], [1.963, 5.935, 19.546], [3.918, 3.257, 18.767], [0.177, 3.202, 18.81], [7.347, 7.261, 20.433], [7.487, 6.24, 18.183], [5.474, 6.98, 23.427], [2.322, 1.198, 15.343], [3.49, 4.522, 20.203], [5.696, 1.38, 14.977], [7.22, 0.431, 23.787], [3.727, 5.684, 23.799], [5.64, 8.075, 18.324], [10.199, 0.287, 17.819], [5.484, 4.132, 14.009], [3.724, 9.564, 22.311], [7.257, 4.611, 20.172], [0.267, 4.611, 20.233], [7.225, 5.685, 23.805], [7.251, 4.096, 16.393], [8.975, 8.45, 22.037], [0.277, 9.683, 20.128], [9.083, 0.372, 19.697], [5.474, 3.2, 22.033], [0.232, 5.685, 23.808], [1.97, 1.726, 23.419], [9.435, 7.462, 16.769], [5.322, 0.526, 19.677], [7.446, 8.07, 17.341], [8.665, 9.071, 18.574], [0.225, 9.566, 22.313], [0.219, 0.431, 23.788], [8.977, 6.983, 23.433], [0.222, 8.556, 18.186], [7.223, 4.318, 22.33], [3.749, 7.018, 19.676], [3.721, 2.874, 23.848], [0.228, 8.129, 23.846], [7.99, 4.477, 9.576], [7.566, 9.442, 11.598], [1.967, 9.782, 18.116], [9.579, 4.86, 14.57], [4.593, 0.155, 17.712], [1.945, 7.31, 17.944], [8.755, 5.524, 16.252], [9.304, 4.658, 18.112], [5.251, 7.864, 14.7], [0.815, 4.707, 12.432], [4.143, 0.31, 15.793], [0.22, 2.552, 13.602], [0.81, 0.742, 13.738], [6.609, 6.718, 15.748], [6.06, 2.709, 12.592], [4.124, 6.034, 14.976], [8.071, 1.425, 16.622], [5.272, 6.791, 12.949], [5.435, 4.827, 16.142], [0.004, 2.61, 16.663], [4.022, 3.228, 16.616], [7.434, 0.523, 15.0], [7.329, 3.628, 18.358]]}, "structure_after_r2SCAN": {"cell_angstrom": [10.5, 10.5, 29.0], "elements": "Si O O Si O O O O O O O O O O Si O O O O Si O Si O Si O O O Si O O Si O Si Si O O O O O Si O O Si Si Si Si Si O O O O O O Si Si O O O Si Si Si Si O O O O O O Si Si O O O O O Hf O O Hf Hf O O O Hf Hf O Hf O Hf O O Hf O O O O O O O O O O Hf Hf O Hf O Hf Hf Hf O O Hf O O O O O O O O Hf O O O O O O Hf O O Hf O Hf Hf O Hf O Hf Hf Hf O O O O O O O O O Sc O Zr O Zr O Zr O Zr O O O Sc O O Zr Zr", "tags": "01100000110010110111111101010010011001101110101111100110110000110000011012222112121222122211122222122121112111112111221112112121122211112221212211111111111111111111111", "positions_angstrom": [[5.218, 5.362, 7.912], [7.459, 6.821, 10.628], [6.391, 2.04, 10.46], [4.324, 3.213, 6.023], [1.137, 1.319, 5.838], [6.629, 0.207, 6.041], [0.399, 10.289, 7.993], [4.559, 6.758, 7.353], [1.63, 5.548, 8.597], [2.426, -0.132, 12.555], [2.836, 3.386, 5.381], [2.194, 7.564, 6.568], [4.354, 9.926, 10.791], [7.838, 1.337, 8.158], [1.507, 3.916, 8.945], [10.05, 6.129, 9.935], [4.456, 1.588, 6.151], [8.888, 8.925, 9.479], [8.865, 1.078, 10.521], [9.819, 0.943, 16.507], [5.506, 5.431, 9.486], [4.735, 9.524, 9.294], [5.442, 4.572, 18.116], [8.586, 0.154, 11.863], [0.028, 6.51, 5.42], [9.973, 10.177, 12.442], [10.154, 7.907, 7.574], [4.022, -0.103, 12.327], [5.563, 3.87, 5.146], [4.366, 4.037, 7.445], [1.104, 6.615, 9.782], [4.326, 9.26, 6.2], [7.028, 4.199, 5.848], [9.462, 4.902, 9.045], [4.532, 1.455, 12.397], [3.38, 8.829, 8.565], [7.637, 2.713, 6.057], [6.145, 8.671, 9.4], [4.734, 9.56, 13.553], [1.472, 2.885, 6.117], [6.56, 4.375, 11.684], [9.899, 0.157, 15.068], [7.515, 8.397, 10.247], [0.607, 7.782, 6.25], [4.66, 5.291, 13.452], [0.201, 0.11, 6.371], [0.45, 3.962, 13.806], [7.725, 1.127, 12.902], [2.12, 6.314, 10.99], [1.021, 8.24, 9.696], [4.064, 8.563, 15.93], [1.792, 2.91, 7.709], [9.182, 0.542, 6.06], [6.842, 5.308, 10.431], [7.663, 1.674, 9.676], [9.522, 5.233, 7.47], [6.926, 9.056, 15.528], [2.36, 3.734, 10.309], [10.381, 8.952, 8.806], [7.81, 1.194, 6.556], [5.103, 0.162, 6.593], [3.623, 8.076, 7.139], [10.429, 3.623, 9.282], [1.746, 4.088, 14.767], [5.194, 0.178, 8.2], [0.514, 9.245, 5.536], [6.644, 5.122, 7.143], [0.252, 3.848, 5.644], [9.777, 5.136, 5.882], [2.243, 4.795, 11.57], [3.568, 4.66, 12.446], [8.309, 4.967, 5.161], [0.462, 1.44, 20.0], [5.605, 8.153, 21.893], [5.606, 5.434, 21.708], [2.108, 6.689, 23.29], [2.107, 5.435, 21.708], [2.218, 1.858, 18.129], [8.995, 5.806, 19.681], [5.603, 1.433, 23.282], [3.841, 1.456, 19.986], [3.853, 0.14, 23.646], [3.864, 9.412, 19.935], [7.354, 9.271, 22.179], [0.355, 4.026, 22.196], [2.102, 2.908, 21.9], [3.724, 8.26, 18.12], [7.352, 2.58, 23.716], [9.102, 1.433, 23.284], [9.105, 2.912, 21.903], [5.963, 2.043, 18.726], [2.19, 2.871, 16.215], [7.291, 10.098, 20.003], [7.354, 7.835, 23.712], [2.098, 0.185, 21.695], [9.109, 5.439, 21.714], [9.102, 0.186, 21.695], [2.107, 8.155, 21.892], [1.96, 4.237, 17.891], [0.352, 2.58, 23.718], [5.603, 0.182, 21.694], [8.859, 1.993, 18.871], [3.855, 4.023, 22.189], [2.109, 0.332, 19.56], [0.238, 6.804, 19.462], [5.88, 6.088, 19.586], [3.856, 7.837, 23.711], [2.097, 5.659, 19.42], [4.061, 2.96, 18.65], [0.305, 2.931, 18.696], [7.477, 6.976, 20.297], [7.628, 5.98, 18.044], [5.606, 6.687, 23.291], [2.414, 0.982, 15.222], [3.612, 4.235, 20.059], [5.82, 1.199, 14.88], [7.352, 0.139, 23.651], [3.858, 5.392, 23.663], [5.774, 7.814, 18.202], [10.318, -0.008, 17.676], [5.507, 3.961, 13.951], [3.856, 9.272, 22.175], [7.393, 4.327, 20.032], [0.396, 4.337, 20.098], [7.356, 5.392, 23.669], [7.348, 3.84, 16.268], [9.106, 8.158, 21.901], [0.429, 9.408, 19.985], [9.219, 0.097, 19.578], [5.605, 2.907, 21.897], [0.363, 5.392, 23.672], [2.102, 1.433, 23.283], [9.571, 7.209, 16.645], [5.463, 0.251, 19.562], [7.594, 7.825, 17.252], [8.813, 8.778, 18.492], [0.357, 9.273, 22.177], [0.35, 0.138, 23.652], [9.108, 6.69, 23.297], [0.366, 8.28, 18.062], [7.354, 4.026, 22.194], [3.882, 6.735, 19.549], [3.853, 2.581, 23.712], [0.36, 7.836, 23.71], [7.991, 4.47, 9.556], [7.56, 9.412, 11.541], [2.107, 9.516, 17.966], [9.655, 4.603, 14.469], [4.727, -0.074, 17.59], [2.091, 7.036, 17.82], [8.84, 5.288, 16.154], [9.419, 4.376, 17.978], [5.402, 7.68, 14.655], [0.868, 4.6, 12.364], [4.244, 0.122, 15.695], [0.333, 2.354, 13.432], [0.903, 0.539, 13.639], [6.751, 6.482, 15.645], [6.1, 2.558, 12.585], [4.228, 5.876, 14.934], [8.191, 1.187, 16.534], [5.366, 6.638, 12.896], [5.543, 4.602, 16.065], [0.133, 2.344, 16.541], [4.147, 2.96, 16.489], [7.542, 0.32, 14.913], [7.464, 3.338, 18.231]]}, "run_times": ["melt and quench of 2 cells with the learned potential PET-MAD, 64 runs (167 atoms): 2,352 to 5,204 s each on 4 vCPUs (AMD EPYC, Intel Xeon).", "r²SCAN relaxation, 128 runs (167 atoms): 99 to 1,208 s each on 16 vCPUs (AMD EPYC, Intel Xeon).", "HSE06 single point, 4 runs (167 atoms): 460 to 646 s each on 16 vCPUs (AMD EPYC)."]}